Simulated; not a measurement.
{"formula": "Ba4Ir6O19", "space_group": "I23", "property": "dielectric response", "method": {"name": "PBEsol+U (U = 2.5 eV on Ir) perturbation theory, at 0 K", "program": "dft", "known_error": "In our tests of PBEsol on magnetic insulators, nearly all with a U, the electronic permittivity was typically 17% above the measured one (17 crystals, whose mean errors ran from 5 to 40%), and the static one typically 15% off, mostly too high, and at worst by about 43% (19, many measured at room temperature), but no tested crystal had a moment on a 4d or 5d metal."}, "notes": ["HSE06, or a U, can also open a gap in a crystal that is really a metal, and an insulator's response then doesn't apply to it.", "The remaining notes are on the crystal's structure and ground state.", "Without a U, r²SCAN can turn an insulating oxide or halide with moments into a metal.", "The magnetic orders were compared without spin–orbit coupling, which is strong on Ir, and can change which is lowest.", "r²SCAN can give a metal moments that are too large, or that the real one lacks, and can choose the wrong order."], "caution": "Some of these results are doubtful; see the notes after them.", "values": {"static_permittivity": null, "electronic_permittivity": null, "ionic_permittivity": null, "refractive_index": null, "principal_refractive_indices": null, "birefringence": null, "reflectance_below_the_gap": null, "electronic_polarisability_Å3_per_formula_unit": null, "static_permittivity_tensor": null, "electronic_permittivity_tensor": null, "born_charges_e": null, "infrared_active_frequencies_cm-1": null, "permittivity_that_each_adds": null, "other_optical_frequencies_cm-1": null, "highest_polar_longitudinal_frequency_cm-1": null}, "structure": {"cell": {"a": 9.435}, "sites": [["Ba", "8c", 0.1544, 0.1544, 0.1544], ["Ir", "12e", 0.1597, 0.5, 0], ["O", "2a", 0, 0, 0], ["O", "12d", 0.3634, 0, 0], ["O", "24f", 0.0093, 0.2962, 0.6533]], "relaxed_in": "r²SCAN", "starting_structure": "a guess, made by putting other elements into another crystal's structure, and relaxing or resizing it with learned potentials"}, "ground_state": {"method": "r²SCAN", "program": "dft", "energy_above_hull_meV_per_atom": 0, "magnetic_order": "antiferromagnetic"}, "notes_on_the_results": {"notes": ["No permittivity is given. In r²SCAN the gap is under 0.3 eV, so the crystal was relaxed again in PBEsol+U, with a U of 2.5 eV on Ir. These results are for that crystal, and the structure that is given is the one from which it began. The new cell is 1.4% smaller. In PBEsol+U the crystal has no gap, so it screens a steady field completely.", "The crystal has no gap in r²SCAN, and a separate run found one of 0.95 eV in HSE06. That gap is from a start with the d or f orbitals filled another way, which ends 11 meV per atom below the usual start, with no atom moved. That gap is without spin–orbit coupling, which could narrow or close it. A run from such a start needn't keep the magnetic order.", "The remaining notes are on the crystal's structure and ground state.", "By the formula's charges, its Ir has four 5d electrons, and in an octahedron spin–orbit coupling usually leaves such an ion with no moment (J = 0). So the real crystal may well have no moments on Ir, and no order of them. In our tests K₂OsBr₆ and Ba₂YIrO₆ kept their moments even with the coupling, though both are really non-magnetic (Warzanowski et al., doi:10.1103/PhysRevB.108.125120, 2023; and Hammerath et al., arXiv:1707.06027, 2017).", "Spin–orbit coupling takes the ground state's largest spin moment from 0.44 to 0.22 μB."]}, "run_times": {"this_property": ["PBEsol+U single point, 7 runs (58 atoms, spin-polarised): from 29 s (16 k-points) to 2.2 min (108 k-points) on 16 vCPUs (AMD EPYC), summing to 6.8 min.", "PBEsol+U search for the lowest filling of the orbitals (58 atoms, 4 k-points, spin-polarised, light settings): 2.7 min on 16 vCPUs (AMD EPYC).", "PBEsol+U relaxation (58 atoms, 50 k-points, spin-polarised, 6 steps): 2.3 min on 16 vCPUs (AMD EPYC).", "PBEsol+U single point with band energies (58 atoms, 108 k-points, bands at 78 k-points, spin-polarised): 5.0 min on 16 vCPUs (AMD EPYC).", "Together these used 4.5 vCPU-hours."]}}